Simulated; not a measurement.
{"formula": "TiSnO3", "space_group": "R-3", "property": "doping limits", "method": {"name": "r²SCAN+rVV10 supercells of the charged native defects, at one k-point, corrected for their size, and set against HSE06's band edges", "program": "VASP 6.6.1, with our DFT code for the band edges and the permittivity, and pydefect 0.10.1 for the correction", "known_error": "Where two crystals' limits differed by 0.75 eV or more, the one with the lower value had reached the higher measured carrier density in 26 of 26 p-type pairs, mostly against three oxides, and 36 of 47 n-type ones, and in wide gaps the limits can be too hopeful by 0.7 eV or more."}, "notes": ["The limits are from vacancies of Ti, Sn and O; interstitial Ti, Sn and O; the antisites O on Ti, O on Sn, Ti on O, Ti on Sn, Sn on O and Sn on Ti. Net charges are in brackets, with any spin. With its electrons paired, each is taken at its usual charges, or, if it has none, at growing charges of both signs, up to one that is too great for it, and beyond 4 only as far as its ions' full charges lead. Unpaired electrons are tried where one of those states has a level for them. A listed state needn't be the defect's stable one anywhere in the gap, and at a high charge may include carriers that the host traps beside it. The supercell has 60 atoms, and its images lie 10.1 Å apart. There, at one mean-value k-point, away from Γ, VASP relaxed 58 defect structures with PBEsol, and then, with r²SCAN+rVV10, each defect's best at each charge that it held. A relaxation stops, often at its first step in the second functional, once it is predicted to gain under 4 meV more in the first or 8 meV in the second, and that gain is counted. One that runs out of steps may have up to 50 meV left. The size correction (after Kumagai and Oba) uses a static permittivity of 10 to 30 by axis.", "A limit is the Fermi level at which the first of these native defects costs nothing, and says nothing of whether a dopant dissolves or is shallow.", "The remaining notes are on the crystal's structure and ground state.", "The gap in r²SCAN+rVV10 is typically 20 to 30% too narrow, by our tests."], "structure": {"cell": {"a": 5.061, "c": 20.541}, "sites": [["Ti", "6c", 0, 0, 0.1701], ["Sn", "6c", 0, 0, 0.393], ["O", "18f", 0.0012, 0.3554, 0.5519]], "relaxed_in": "r²SCAN+rVV10", "starting_structure": "a calculated one from the Materials Project"}, "values": {"host_band_gap_eV": 1.89, "p_type_limit_above_valence_band_eV": 0.07, "n_type_limit_below_conduction_band_eV": 0.43, "growth_for_these_limits": "the only one that competing phases leave"}, "ground_state": {"method": "r²SCAN+rVV10", "program": "our DFT code", "energy_above_hull_meV_per_atom": 27, "magnetic_order": "none"}, "notes_on_the_results": {"notes": ["Aligned by the mean electrostatic potential, HSE06's valence-band top lies 0.17 eV below r²SCAN+rVV10's, and its conduction-band bottom 0.53 eV above r²SCAN+rVV10's, whose gap is 1.19 eV with the supercell's settings. These values leave out spin–orbit coupling, which hardly changes the ground state's gap. The chemical potentials are bounded by the crystal's competing phases, calculated in our DFT code with r²SCAN+rVV10 at 0 K, and by O₂ at 1000 K and 1 bar, with free energies from CODATA and the NIST-JANAF tables. Any lower form of its own formula is ignored. These energies put the crystal 27 meV per atom above its competing phases of other formulas, which is within the functional's error, so it is taken as level with them, which narrows the chemical potentials' range or fixes them.", "p-type limit: 0.07 eV, counted from the valence-band top into the gap. With the Fermi level there, interstitial Sn (2+) costs nothing. By HSE06's edges that is too near the edge to tell whether p-type doping is hindered. This is with chemical potentials, counted from the elements at 0 K, of −4.28 eV for Ti, 0.00 eV for Sn and −2.93 eV for O, in equilibrium with elemental Sn, solid SnO₂ from the Materials Project and solid TiO₂ from the Materials Project.", "In that growth, with the Fermi level at the valence-band top, the formation energies, in the order in which the donors would pin it, are −0.14 eV for interstitial Sn (2+), 0.24 eV for Ti on Sn (2+), 1.20 eV for Sn on O (3+, spin 1/2), 0.81 eV for the O vacancy (2+), 1.78 eV for Sn on O (4+), 1.37 eV for Sn on O (2+), 3.41 eV for interstitial Ti (4+), 5.33 eV for Ti on O (6+), 4.50 eV for Ti on O (5+, spin 1/2), 3.14 eV for interstitial Ti (3+, spin 1/2), 4.30 eV for Ti on O (4+), 4.62 eV for Ti on O (3+, spin 1/2), 5.01 eV for Ti on O (2+, spin 1), 2.88 eV for Sn on O (+, spin 1/2) and 5.76 eV for Ti on O (+, spin 1/2). Where a defect costs more at a greater charge, by these energies it never takes that charge with the Fermi level in the gap. Interstitial Sn (2+) has 3 O at 2.21 Å.", "n-type limit: 0.43 eV, counted from the conduction-band bottom into the gap. With the Fermi level there, the Sn vacancy (2−) costs nothing. This is in the same growth.", "In that growth, with the Fermi level at the conduction-band bottom, the formation energies, in the order in which the acceptors would pin it, are −0.86 eV for the Sn vacancy (2−), −0.99 eV for the Ti vacancy (4−), −0.53 eV for O on Sn (4−), −0.17 eV for interstitial O (2−), 1.15 eV for O on Ti (6−), 0.93 eV for O on Sn (3−, spin 1/2), 3.05 eV for O on Ti (4−), 1.11 eV for interstitial O (−, spin 1/2), 4.68 eV for Ti on O (4−), 4.74 eV for O on Ti (3−, spin 1/2), 3.32 eV for O on Sn (2−), 5.42 eV for Ti on O (3−, spin 1/2), 5.91 eV for Ti on O (2−), 6.52 eV for O on Ti (2−), 5.24 eV for O on Sn (−, spin 1/2) and 6.85 eV for Ti on O (−, spin 1/2). Around the Sn vacancy (2−), its 3 nearest O (at first 2.12 Å away) move about 0.15 Å outwards.", "Interstitial Sn (4+), interstitial Sn (3+), O on Ti (2+), O on Ti (+), O on Sn (2+) and O on Sn (+) are left out, since each doesn't hold that charge here, and takes electrons from the valence band or from distant atoms. Sn on O (2−), Sn on O (−), Sn on Ti (2−) and Sn on Ti (−) are left out, since each doesn't hold that charge here, and gives electrons to the conduction band or to distant atoms. Whether a defect holds a charge was tested only in PBEsol or r²SCAN, so a state that is left out might be held with the Fermi level between r²SCAN's band edge and HSE06's. Both limits lie beyond r²SCAN's own band edges, so such a state could pin the Fermi level sooner. A hole or an electron in a wide orbital that is made of a band's own states is taken to move with that band's edge from r²SCAN to HSE06. The formation energies above include that change, which is 0.53 eV for Sn on O (+, spin 1/2), 0.34 eV for O on Ti (2−), 0.17 eV for O on Ti (3−, spin 1/2), 0.17 eV for O on Sn (−, spin 1/2), 0.53 eV for Ti on O (−, spin 1/2) and 0.53 eV for Ti on O (3−, spin 1/2)."]}, "run_times": {"this_property": ["Our DFT code, r²SCAN single point, 2 runs (10 atoms): 6 s (81 k-points) and 10 s (256 k-points) on 4 vCPUs (AMD EPYC).", "Our DFT code, r²SCAN single point with band energies, 3 runs (10 atoms, 81 k-points): from 8 s (bands at 33 k-points) to 10 s (bands at 69 k-points) on 4 vCPUs (AMD EPYC), summing to 26 s.", "Our DFT code, HSE06 single point with band energies (10 atoms, 108 k-points, bands at 2 k-points): 52 s on 16 vCPUs (Intel Xeon).", "Our DFT code, r²SCAN single point with band energies (10 atoms, 196 k-points, bands at 4 k-points): 5 s on 4 vCPUs (AMD EPYC 9R45).", "Our DFT code, r²SCAN DFPT Γ-point phonons, permittivity and Born charges with their ground state (10 atoms, 108 k-points, further k-points of its own for the field's response): 67 s on 4 vCPUs (Intel Xeon 6975P-C).", "pydefect, finite-size charge corrections, 91 runs: 1 to 4 s each on 4 vCPUs (AMD EPYC), summing to 3.9 min.", "Its runs, timed or not, include those on the perfect crystal, and any on an element, but not those behind its hull of competing phases."]}}